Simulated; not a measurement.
{"what": "The least recoil energy that knocks InBr off a surface, as in sputtering and in the ion step of plasma atomic layer etching", "surface": "a rearranged form of amorphous InGaZnO₄ with OH, then modified (OH replaced by Br: 4 in the cell, or 3.4 per nm²)", "kick": "It's given to the group InBr, led by its In, along the outward normal. All its atoms get the same velocity, whereas a real collision usually hits one. Of a recoil of the In alone, only 59% would be the motion of the group as a whole, so its threshold could be quite different.", "series": "Other records change the material, its ending, the modifier, its coverage, the kicked atoms or the angle.", "method": "Born–Oppenheimer molecular dynamics in plane-wave PAW DFT, with r²SCAN in VASP, a cutoff of 400 eV and no dipole correction. It has Γ alone, Gaussian smearing of 0.08 eV, whose free energy it follows, and the PAW files Br, Ga_d, H, In_d, O and Zn.", "search": "The kicked atoms are given one common velocity, and the rest start still, at 0 K. Velocity Verlet moves them on VASP's forces, with no thermostat and a time step that keeps each move under about 0.1 Å. As bonds stretch, the electrons are solved again from spin-polarised starts, and a lower state is taken. A trial near the threshold then goes back to about where that state became the lower. The energy that it still gains is added to the outward motion of the kicked atoms and their ligands. A trial ends once the leading atom has turned back, or has come clear, with whatever it carries, by 2.5 Å more than the covalent radii's sum and at least 4 Å, or by 0.8 Å less once it's over the whole slab and pulled by under 0.2 eV/Å. One that does neither in 1.6 ps or 700 steps, or that nears the slab's next image, counts as not leaving. One that is clear counts as leaving if it has energy to spare. That is its kinetic energy along the normal, less the binding that remains and the numerical drift of the total energy, of which a hot molecule, or one with atoms that weren't kicked, is charged only its rise's share. The binding comes from the slab and the fragment calculated apart, each neutral and as it stands. Kicks are tried until one that takes it off and one that doesn't lie within 6%. That assumes that a stronger kick never does less, which can fail where the atom runs into others or can take them with it. Where that seemed likely, a weaker kick was tried too.", "limits": "This is one site and one direction, and counts only the first flight. What leaves is taken to be neutral, and the electrons stay in their lowest state that was found. Their total spin is free to change, which a real flight may be too quick for, and would then cost more. There are no vibrations, which would spread the threshold, and no spin–orbit coupling, which would lower it for a heavy open-shell atom. It isn't the ion energy at which sputtering begins, since an ion passes on only part of its energy, and that has to be turned outwards.", "check_against_measurements": "Three thresholds in r²SCAN were checked against electron-beam damage. A threshold's largest part is the energy to free an atom, which was checked by 24 elements' cohesive energies, without zero-point or spin–orbit terms. In r²SCAN those are a mean of 0.36 eV (6%) off, and the differences between elements 0.51 eV (25%), of which 94% have the right sign. The three thresholds meet the marks that were set beforehand, and those differences miss theirs, of 20%. Neither check has a surface of this sort, so it's unchecked.", "slab": "Ga₁₂In₁₂Zn₁₂Br₄H₁₀O₅₁, over 116 Å². The slab was cut from a glass that the learned potential PET-MAD-S 1.6 quenched from the melt, and that r²SCAN+rVV10 relaxed to zero stress. Its lower part is held, and carries three split water molecules. That potential placed the water, and annealed the slab, and r²SCAN+rVV10 then chose among several forms. This is one patch of 1.2 nm² of one glass, whose sites differ from each other and from other patches'. All that, and any count in its name, describes the surface as it was first made. A further search with nothing added, on learned potentials and then in DFT, found a rearranged form, which is the start here. Its energy against the first, in eV a cell, is -0.44 in r²SCAN+rVV10, -0.20 in RPBE and -0.43 in rev-vdW-DF2. Back bonds broken: 3 Ga–O, 2 In–O and 1 Zn–O. New ones: 2 In–O, 1 Ga–O and 1 Zn–O. A real surface needn't have this form. The modified layer is the lowest, in r²SCAN+rVV10 in our DFT code, of those that learned potentials proposed after 5,207 trial structures. A plasma leaves a layer that is less ordered, and often thicker. Its lattice is r²SCAN+rVV10's, from our DFT code. Its free atoms were relaxed in r²SCAN in VASP, to a largest force of 0.03 eV/Å.", "threshold_in_r²SCAN": {"eV": 12.1, "between_eV": [11.89, 12.27], "found": "as the middle of those two kicks, to within 1.6%", "the_In_leaves_just_above_it_as": "InBrOZn(OH)₂"}, "the_kicked_atoms": {"about": "In r²SCAN, before the kick. Bonds are judged by distance, up to 1.25 times the covalent radii's sum, but none is counted between a compound's cations, and only one for an H on a non-metal. Bader's charges scatter by about 0.1 e between like atoms.", "kicked_mass_Da": 194.7, "depth_of_the_In_under_the_highest_atom_Å": 1.86, "bonds_to_the_rest_Å": {"In–O": [2.06, 2.1, 2.19, 2.24]}, "bonds_within_the_group_Å": {"In–Br": [2.54]}, "in_the_way": "Going straight, a kicked In would pass 1.86 Å from O 88. They're 2.10 Å apart at rest, and their covalent radii sum to 2.08. That atom is carried off too.", "Bader_charges_e": {"the_kicked_In": 1.84, "the_whole_group": 1.25, "mean_of_the_atoms_that_hold_it": {"O": -1.28}}, "the_slab's_gap_on_these_k_points_eV": 2.19}, "frozen_removal_energy": {"about": "The energy to take the kicked atoms far away with every atom frozen, theirs and the slab's, as single points on the r²SCAN structure. The slab and the free atoms are each neutral, and each the lowest that a few starting spins led to. The other methods start from r²SCAN's electronic states, and only rVV10 has long-range dispersion. Nothing relaxes, so it's more than a desorption energy.", "eV": {"r²SCAN": 8.02, "r²SCAN+rVV10": 8.42, "PBEsol": 7.7, "RPBE": 5.98, "HSE06": 8.02}, "the_methods": "agree that it costs energy", "spread_eV": 2.44, "spread_%_of_r²SCAN's": 30.4, "moments_in_r²SCAN_μB": {"free InBr": 0, "the slab that is left": 2.0}}, "trials_in_r²SCAN": [{"kick_eV": 11.52, "outcome": "the In turned back", "after_fs": 490, "steps_calculated": 327, "highest_rise_of_the_group's_centre_Å": 3.65, "drift_of_the_total_energy_%_of_the_kick": 5.6}, {"kick_eV": 11.89, "outcome": "InBrOZn(OH)₂ hadn't come clear when the time ran out, though any bonds to the slab were stretched far or broken", "after_fs": 1027, "steps_calculated": 701, "highest_rise_of_the_group's_centre_Å": 3.85, "drift_of_the_total_energy_%_of_the_kick": 13.9}, {"kick_eV": 12.27, "outcome": "InBrOZn(OH)₂ leaves", "after_fs": 693, "steps_calculated": 465, "highest_rise_of_the_group's_centre_Å": 4.42, "binding_that_remains_eV": 0.09, "spare_eV": 0.1, "drift_of_the_total_energy_%_of_the_kick": 8.1}, {"kick_eV": 12.94, "outcome": "InBrOZn(OH)₂ leaves", "after_fs": 581, "steps_calculated": 391, "highest_rise_of_the_group's_centre_Å": 5.04, "binding_that_remains_eV": 0.12, "spare_eV": 0.28, "drift_of_the_total_energy_%_of_the_kick": 6.3}, {"kick_eV": 13.65, "outcome": "InBrOZn(OH)₂ leaves", "after_fs": 559, "steps_calculated": 373, "highest_rise_of_the_group's_centre_Å": 5.58, "binding_that_remains_eV": 0.09, "spare_eV": 0.51, "drift_of_the_total_energy_%_of_the_kick": 5.8}, {"kick_eV": 14.4, "outcome": "InBrOZn(OH)₂ leaves", "after_fs": 432, "steps_calculated": 288, "highest_rise_of_the_group's_centre_Å": 5.37, "binding_that_remains_eV": 0.12, "spare_eV": 0.83, "drift_of_the_total_energy_%_of_the_kick": 4.1}], "the_slowest_flight_that_left": {"about": "In r²SCAN, after the kick of 12.27 eV. The rise, the kinetic energy and the pull are along the normal, for the centre of mass of the kicked atoms with any ligands that hung on them, less any that have broken away. Their moment is that within the PAW spheres, which hold only part of it.", "columns": ["fs", "rise_Å", "kinetic_energy_eV", "the_cell's_potential_energy_eV", "pull_back_eV_per_Å", "moment_μB"], "rows": [[14.8, 0.51, 11.03, 0.99, 3.68, 0.0], [31.3, 1.03, 9.16, 2.09, 3.51, 0.0], [49.3, 1.54, 7.27, 3.14, 3.99, 0.0], [68.8, 2.02, 5.19, 3.86, 4.38, 0.0], [92.8, 2.51, 3.43, 5.54, 2.95, 0.0], [124.3, 3.01, 1.64, 7.58, 3.83, 0.0], [176.8, 3.51, 0.49, 8.09, 1.22, 0.0], [301.3, 4.0, 0.03, 7.95, 2.1, 0.0]], "hardest_pull_eV_per_Å": 4.45, "at_a_rise_of_Å": 1.96, "as_InBrOZn(OH)₂_comes_clear": {"angle_from_the_normal_deg": 27, "kinetic_energy_of_its_sideways_motion_eV": 0.07, "kinetic_energy_of_its_rotation_and_vibration_eV": 1.82, "kinetic_energy_of_the_slab_eV": 1.9, "largest_move_of_an_atom_of_the_slab_Å": 1.51}}, "tests_of_the_method": {"The frozen removal energy in r²SCAN on a shifted 2×2 mesh": {"eV": 8.04, "difference_eV": 0.02, "difference_%": 0.2}}, "structure": {"about": "In Å, with atoms counted from 0.", "cell": [[10.829, 0.0, 0.0], [0.318, 10.751, 0.0], [0.0, 0.0, 26.0]], "symbols": ["O", "O", "Zn", "Zn", "O", "In", "In", "O", "O", "O", "Zn", "O", "O", "In", "Ga", "Ga", "O", "O", "O", "O", "O", "Zn", "O", "In", "In", "O", "O", "O", "O", "In", "O", "In", "Zn", "O", "Ga", "Zn", "In", "O", "Zn", "O", "O", "H", "H", "O", "H", "H", "O", "H", "H", "In", "O", "O", "O", "O", "Ga", "O", "O", "Zn", "O", "O", "Ga", "O", "O", "O", "O", "Ga", "Ga", "In", "Zn", "Zn", "In", "In", "Ga", "O", "O", "O", "Ga", "O", "O", "Zn", "O", "Zn", "O", "O", "O", "O", "O", "Ga", "O", "Ga", "Ga", "H", "O", "H", "Br", "O", "H", "Br", "Br", "Br", "H"], "positions": [[8.868, 9.608, 3.05], [4.489, 2.702, 5.114], [3.717, 7.121, 3.902], [6.086, 3.032, 4.03], [6.423, 4.947, 3.963], [3.377, 4.463, 5.578], [2.622, 1.39, 5.402], [1.716, 3.176, 5.243], [3.888, 10.652, 4.162], [0.259, 7.92, 5.051], [0.766, 6.134, 4.088], [2.601, 5.678, 4.016], [10.501, 5.272, 5.447], [7.698, 0.346, 4.124], [4.83, 9.322, 5.173], [9.493, 8.29, 4.071], [5.386, 7.717, 4.442], [3.435, 8.628, 6.243], [8.09, 4.944, 6.619], [6.345, 10.305, 5.376], [8.415, 7.617, 5.45], [1.709, 9.127, 5.236], [9.246, 10.39, 5.787], [6.727, 6.307, 5.645], [10.23, 7.105, 6.838], [7.258, 2.042, 5.269], [2.184, 5.177, 7.183], [3.678, 0.929, 7.12], [9.913, 2.411, 6.734], [0.573, 3.853, 6.89], [4.987, 5.459, 6.582], [7.68, 9.351, 6.783], [4.381, 7.154, 7.381], [0.994, 0.127, 5.881], [10.218, 0.599, 6.681], [8.079, 2.971, 6.749], [5.629, 1.426, 6.6], [6.286, 7.765, 7.385], [2.419, 8.978, 7.968], [6.467, 2.804, 7.964], [10.09, 6.826, 2.95], [9.985, 6.903, 2.0], [9.552, 5.044, 5.396], [6.706, 1.677, 2.732], [6.159, 1.301, 2.038], [6.772, 5.285, 3.134], [2.513, 8.651, 3.381], [1.832, 8.44, 2.737], [3.297, 10.146, 3.561], [2.276, 5.439, 9.293], [0.544, 8.519, 7.912], [3.288, 7.329, 8.906], [10.401, 5.53, 8.216], [7.162, 5.721, 9.217], [10.233, 9.356, 9.116], [8.744, 8.324, 8.479], [6.574, 0.073, 7.968], [5.652, 4.574, 8.298], [3.016, 10.14, 9.334], [1.559, 2.373, 8.236], [2.933, 1.216, 8.871], [10.011, 0.361, 8.551], [4.241, 4.619, 9.658], [4.452, 1.677, 9.899], [8.924, 3.282, 9.19], [8.669, 4.971, 8.447], [7.087, 7.557, 9.107], [6.554, 1.264, 9.592], [4.086, 8.585, 10.174], [9.213, 0.354, 11.807], [1.707, 2.694, 12.237], [10.791, 2.185, 9.578], [4.784, 3.288, 10.775], [8.252, 7.917, 11.6], [1.585, 1.307, 10.719], [10.235, 6.673, 12.998], [8.406, 3.386, 10.999], [7.507, -0.012, 10.954], [1.048, 4.072, 10.599], [10.168, 8.428, 12.299], [9.704, 2.148, 11.496], [1.878, 10.196, 11.054], [3.791, 3.356, 12.345], [6.621, 2.933, 11.01], [5.982, 8.52, 10.216], [9.134, 5.01, 11.413], [10.751, 9.623, 10.897], [8.442, 6.328, 12.534], [0.932, 4.38, 13.215], [6.975, 9.25, 11.617], [0.198, 5.389, 11.771], [0.549, 4.451, 14.096], [1.225, 6.654, 10.787], [1.79, 7.302, 11.269], [5.603, 9.649, 13.425], [13.666, 8.644, 11.725], [14.135, 8.772, 12.565], [9.616, 10.112, 14.004], [6.717, 5.557, 13.807], [1.911, 0.973, 14.095], [4.226, 2.944, 13.105]], "held_atoms": [0, 1, 2, 3, 4, 5, 6, 7, 8, 9, 10, 11, 12, 13, 14, 15, 16, 17, 18, 19, 20, 21, 22, 23, 24, 25, 26, 27, 28, 29, 30, 31, 32, 33, 34, 35, 36, 37, 38, 39, 40, 41, 42, 43, 44, 45, 46, 47, 48], "kicked_atoms": [70, 99], "direction_of_the_kick": [0, 0, 1], "moves_of_over_0.2_Å_by_the_end_of_the_trial_at_12.27_eV": {"In 49": [0.23, 0.13, 0.04], "O 51": [0.17, 0.12, 0.07], "O 59": [0.0, -0.18, 0.24], "Zn 68": [0.31, 0.26, -0.21], "Zn 69": [-0.19, 0.03, -0.1], "In 70": [-0.82, -2.09, 5.48], "O 73": [0.17, 0.2, 1.06], "O 74": [-0.8, -2.56, 6.6], "O 75": [0.56, 0.08, -0.09], "Ga 76": [0.08, 0.2, -0.02], "O 77": [-0.22, -0.06, 0.13], "O 78": [0.13, 0.19, -0.06], "Zn 79": [0.27, 0.13, 0.15], "Zn 81": [0.1, -2.14, 6.44], "O 82": [0.17, 0.1, 0.19], "O 84": [0.2, -0.2, 0.15], "O 85": [0.09, 0.24, 0.08], "Ga 87": [0.54, 0.05, 0.6], "O 88": [-0.84, -2.8, 5.89], "Ga 89": [0.03, -0.13, 0.37], "Ga 90": [0.06, 0.2, -0.37], "H 91": [-1.4, -3.0, 5.2], "O 92": [0.09, 0.25, -0.17], "H 93": [-0.77, 0.39, -1.13], "Br 94": [-0.43, -0.67, -0.02], "O 95": [0.35, -1.82, 5.9], "H 96": [-0.16, -2.45, 5.88], "Br 97": [0.22, 0.29, 0.09], "Br 98": [1.15, -0.66, 0.54], "Br 99": [0.1, 1.77, 2.9], "H 100": [-0.31, 1.45, -0.31]}}, "run_times": ["r²SCAN relaxation in VASP (101 atoms): 867 s on 32 vCPUs (AMD EPYC).", "single point in VASP (r²SCAN), 8 runs (93 to 101 atoms): 112 to 2,126 s each on 32 vCPUs (AMD EPYC, Intel Xeon).", "single points of a free atom or molecule in VASP, in several spin states (r²SCAN), 5 runs (2 to 8 atoms): 47 to 827 s each on 16 vCPUs (AMD EPYC, Intel Xeon).", "a leg of a r²SCAN trajectory in VASP, 36 runs (101 atoms): 466 to 5,241 s each on 32 vCPUs (AMD EPYC, Intel Xeon).", "single points in VASP (r²SCAN, r²SCAN+rVV10, PBEsol, RPBE), 2 runs (99 to 101 atoms): 182 to 2,897 s each on 32 vCPUs (AMD EPYC, Intel Xeon).", "single points of a free atom or molecule in VASP, in several spin states (r²SCAN, r²SCAN+rVV10, PBEsol, RPBE) (2 atoms): 79 s on 16 vCPUs (AMD EPYC).", "r²SCAN single point in VASP, with Bader's charges by critic2 (101 atoms): 161 s on 32 vCPUs (AMD EPYC).", "single points in VASP (r²SCAN, HSE06), 2 runs (99 to 101 atoms): 785 to 2,212 s each on 32 vCPUs (AMD EPYC).", "single points of a free atom or molecule in VASP, in several spin states (r²SCAN, HSE06) (2 atoms): 78 s on 16 vCPUs (AMD EPYC)."]}